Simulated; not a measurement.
{"formula": "Ba3SiO", "space_group": "Imma", "property": "spin–orbit splittings at the band edges", "method": {"name": "r²SCAN with spin–orbit coupling", "program": "dft", "known_error": "In our tests on 11 semiconductors with no atom heavier than tellurium, r²SCAN's split-off energies were typically 5% under the measured ones (in Carrier and Wei, arXiv:cond-mat/0403409), while its gaps are usually too narrow, and its spin splittings have had only one test against measurement (Sakano et al., arXiv:1205.3005)."}, "notes": ["The bands, and so the gap, were made self-consistent with spin–orbit coupling, with no atom moved.", "The crystal has an inversion, which with time reversal keeps every level twofold, so no band's spins are split."], "caution": "The crystal's structure or ground state is in some doubt; see the notes after the results.", "values": {"r²SCAN_gap_without_the_coupling_eV": 0.19, "r²SCAN_gap_with_the_coupling_eV": 0.2, "valence_top_at": "Γ", "conduction_bottom_at": "Γ", "valence_spin_splitting_meV": 0, "valence_spin_splitting_coefficient_α_eV_Å": 0, "conduction_spin_splitting_meV": 0, "conduction_spin_splitting_coefficient_α_eV_Å": 0}, "measured": ["Measured on Ba3SiO (orthorhombic inverse perovskite, Pnma): band gap 0.62 eV (ceramic, 300 K, diffuse reflectance)."], "structure": {"cell": {"a": 7.521, "b": 10.699, "c": 7.541}, "sites": [["Ba", "4e", 0, 0.25, 0.0781], ["Ba", "8g", 0.25, 0.5404, 0.25], ["Si", "4e", 0, 0.25, 0.5104], ["O", "4a", 0, 0, 0]], "relaxed_in": "r²SCAN+rVV10", "starting_structure": "a guess, made by putting other elements into another crystal's structure, and relaxing or resizing it with learned potentials"}, "ground_state": {"method": "r²SCAN+rVV10", "program": "dft", "energy_above_hull_meV_per_atom": 0, "magnetic_order": "none"}, "notes_on_the_results": {"notes": ["Without the coupling, neither edge is a threefold level that lies clear of the other bands, so no split-off energy is given.", "The remaining notes are on the crystal's structure and ground state.", "In r²SCAN+rVV10, a gap as narrow as this crystal's is often half the real one, or less."]}, "run_times": {"this_property": ["r²SCAN single point, 2 runs (10 atoms): 7 s (3×3×3 k-mesh) and 12 s (5×5×5 k-mesh) on 4 vCPUs.", "r²SCAN single point with band energies (10 atoms, 72 k-points, bands at 92 k-points): 10 s on 16 vCPUs (AMD EPYC).", "r²SCAN single point with band energies, 2 runs (10 atoms, 72 k-points, bands at 4 k-points): 8 to 9 s each on 4 vCPUs.", "r²SCAN+SOC single point with band energies (10 atoms, 48 k-points, with a search for the band edges over many further k-points): 12 s on 16 vCPUs (AMD EPYC).", "Together these used 8.3 vCPU-minutes."]}}